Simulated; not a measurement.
{"formula": "Y2FeAlO6", "space_group": "P2_1/c", "property": "electric field gradients and quadrupole couplings", "method": {"name": "r²SCAN+U (U = 2.5 eV on Fe)", "program": "dft", "known_error": "In our tests on 74 crystals, none a known magnet or with a U, 83 quadrupole couplings lay typically 10% from the measured ones, but small ones can be far off, and in four salts with nearly degenerate d orbitals Fe's Mössbauer splittings were mostly 1.6 to 3 times too large."}, "notes": ["The gradients are for atoms at rest. Vzz is the tensor's principal value of largest size. A coupling is the size of eQVzz/h, for the isotope's tabulated quadrupole moment Q (Stone, IAEA, INDC(NDS)-0833, 2021). A site's number counts its element's sites in the structure's order.", "The gradients are those of the magnetic state, whose order, uneven filling of the orbitals or slight distortion can give a site a gradient or an asymmetry that the structure's symmetry forbids. Where it makes a site's atoms differ, the largest is given. An NQR line leaves out the hyperfine field of that order, which would split it.", "The remaining notes are on the crystal's structure and ground state.", "In our tests on oxides, the gap in r²SCAN with a U missed measured ones by 0.5 eV on average, and was about as often too wide as too narrow.", "r²SCAN+U can choose the wrong magnetic order, or give one to a crystal that really has none."], "caution": "Some of these results are doubtful; see the notes after them.", "structure": {"cell": {"a": 5.236, "b": 5.484, "c": 9.151, "beta": 124.89}, "sites": [["Y", "4e", 0.2339, 0.0634, 0.7498], ["Fe", "2a", 0, 0, 0], ["Al", "2d", 0.5, 0, 0.5], ["O", "4e", 0.1544, 0.1923, 0.4491], ["O", "4e", 0.2566, 0.7065, 0.4466], ["O", "4e", 0.3578, 0.0323, 0.2576]], "relaxed_in": "r²SCAN+U (U = 2.5 eV on Fe)", "starting_structure": "a guess, made by putting other elements into another crystal's structure, and relaxing or resizing it with learned potentials"}, "values": {"sites": {"Y": {"Vzz_1e21_V_per_m2": -7.31, "asymmetry": 0.12}, "Fe": {"Vzz_1e21_V_per_m2": 1.3, "asymmetry": 0.77}, "Al": {"Vzz_1e21_V_per_m2": 0.55, "asymmetry": 0.36, "Vzz_axis": "towards a neighbouring O", "isotope": "27Al", "quadrupole_coupling_size_MHz": 1.94, "highest_NQR_line_MHz": 0.569}, "O1": {"Vzz_1e21_V_per_m2": 3.18, "asymmetry": 0.87, "isotope": "17O", "quadrupole_coupling_size_MHz": 1.97, "highest_NQR_line_MHz": 0.532}, "O2": {"Vzz_1e21_V_per_m2": 3.12, "asymmetry": 0.84, "isotope": "17O", "quadrupole_coupling_size_MHz": 1.93, "highest_NQR_line_MHz": 0.524}, "O3": {"Vzz_1e21_V_per_m2": 3.28, "asymmetry": 0.31, "isotope": "17O", "quadrupole_coupling_size_MHz": 2.03, "highest_NQR_line_MHz": 0.598}}}, "ground_state": {"method": "r²SCAN+U", "program": "dft", "energy_above_hull_meV_per_atom": 16, "magnetic_order": "antiferromagnetic"}, "notes_on_the_results": {"notes": ["By Löwdin's projections, Al's p orbital along the axis of Vzz holds 0.46 electrons, and the two across it 0.46 each on average. These counts move charge from anions to cations, so they compare only between sites with like neighbours, and to about 0.03 electron. In our tests an imbalance of under 0.2 electron followed the gradient poorly.", "Where the asymmetry is near 1, Vzz's sign and axis say little."]}, "run_times": {"this_property": ["r²SCAN+U single point with electric field gradients (40 atoms, 96 k-points, spin-polarised): 53 s on 16 vCPUs (AMD EPYC).", "r²SCAN+U single point (40 atoms, 96 k-points, spin-polarised): 80 s on 16 vCPUs (AMD EPYC).", "Together these used 35 vCPU-minutes."]}}